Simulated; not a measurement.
{"formula": "YAu5", "space_group": "Cm", "property": "plasma frequency and Fermi velocity", "method": {"name": "r²SCAN", "program": "The DFT code and BoltzTraP2 26.3.1", "known_error": "In our tests on 28 metals, its plasma frequencies missed the measured ones by 13% in the median and were mostly too high, most of all in the magnets Fe and FeSn, at 1.7 and 2.6 times the measured."}, "notes": ["BoltzTraP2 interpolated the bands from 9265 irreducible k-points. The sums over the Fermi surface are at 300 K, without spin–orbit coupling. The plasma frequency is Drude's, unscreened. All electrons are taken to have one mean free path λ, which isn't calculated. Correlations that make electrons heavier are left out."], "caution": "Some of these results are doubtful; see the notes after them.", "values": {"plasma_frequency_eV": 3.51, "rms_fermi_velocity_1e5_m_per_s": 4.21, "resistivity_times_mean_free_path_1e-16_ohm_m2": 18.8, "lowest_plasma_frequency_eV": 3.32, "highest_plasma_frequency_eV": 3.66, "resistivity_times_mean_free_path_along_best_axis_1e-16_ohm_m2": 16.8, "resistivity_times_mean_free_path_along_worst_axis_1e-16_ohm_m2": 20.5}, "structure": {"cell": {"a": 9.481, "b": 5.46, "c": 5.476, "beta": 124.56}, "sites": [["Y", "2a", 0, 0, 0], ["Au", "2a", 0.2423, 0, 0.7438], ["Au", "2a", 0.5946, 0, 0.3223], ["Au", "2a", 0.6424, 0, 0.8681], ["Au", "4b", 0.3696, 0.25, 0.3948]], "relaxed_in": "r²SCAN", "starting_structure": "a calculated one from the Alexandria database"}, "ground_state": {"method": "r²SCAN", "program": "dft", "energy_above_hull_meV_per_atom": 50, "magnetic_order": "none"}, "notes_on_the_results": {"notes": ["The plasma frequency is 3.66 eV at 19° from the normal to the bc plane, 3.56 along b and 3.32 at 19° from c, with a root mean square of 3.51. On their own k-mesh, these sums have 0.52 states per eV and atom at the Fermi level.", "The resistivity times λ is 16.8 × 10⁻¹⁶ Ω m² at 18° from the normal to the bc plane, 19.6 along b and 20.5 at 18° from c, with a harmonic mean of 18.8.", "These figures aren't quite converged: between the two densest k-meshes that were used, the lowest, the middle and the highest plasma frequency differ by 0.14, 0.07 and 0.17 eV, and their root mean square by 4%."]}, "run_times": {"this_property": ["r²SCAN single point with band energies (6 atoms, 7×7×7 k-mesh, bands at 164 k-points): 50 s on 4 vCPUs (Intel Xeon).", "r²SCAN single point with band energies, 16 runs (6 atoms, 7×7×7 k-mesh): from 8 s (bands at 320 k-points) to 57 s (bands at 1,324 k-points) on 16 vCPUs, summing to 5.6 min.", "BoltzTraP2, band interpolation and Boltzmann transport, 3 runs (6 atoms): from 6 s (2 bands, 164 irreducible k-points) to 11 s (3 bands, 1,214 irreducible k-points) on 4 vCPUs (Intel Xeon), summing to 25 s.", "BoltzTraP2, band interpolation and Boltzmann transport, 2 runs (6 atoms, 3 bands): 28 s (3,457 irreducible k-points) and 3.4 min (9,265 irreducible k-points) on 32 vCPUs.", "Together these used 3.6 vCPU-hours."]}}